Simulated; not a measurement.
{"material": "TiSe on AlN(000-1)", "family": "contacts to nitride semiconductors", "design": {"semiconductor": "AlN", "face": "(000-1)", "contact": "TiSe"}, "name": "TiSe on AlN(000-1)", "semiconductor": "AlN", "semiconductor_face": "(000-1)", "contact": "TiSe", "contact_structure": "relaxed from COD 1538229", "contact_space_group": "Pnma", "spin": "none, so any magnetic order is left out", "terminating_element": null, "segregated_element": null, "method": "Periodic cells of alternating semiconductor and contact, each with two interfaces and its own orientation of the contact, which takes the strain. The learned potential PET-MAD chose each cell's endings and arrangement. Our DFT code then relaxed all but the semiconductor's middle in r²SCAN (PAW, 480 eV). A barrier joins r²SCAN's Fermi level to the bulk's HSE06 band edges through the electrostatic potential in that middle, with spin–orbit coupling in the valence edge. It is the named face's, and the interface energy is the mean of that face's and the opposite one's. The interface energy is against the bulk semiconductor and the strained contact, whose strain energy is the learned potential's, at the chemical potentials given, which are in the middle of any range that is left free, and against the pure element for any added atoms. That with no reservoir has each cell at the potentials that favour it least, of those that the two crystals allow. A relaxation has settled once its forces are under 0.12 eV/Å and the next step promises under 0.03 eV, or once they are under 0.35 eV/Å and two steps have gained under 0.03 eV.", "check_against_measurements": {"summary": "This method failed its comparison with measurements on such contacts. Against published electron barriers of 13 contacts on GaN and AlN, it was 1.16 eV off (root mean square), though studies of n-type and p-type layers differ by more than that among themselves. Within one study, the difference between two contacts was 1.00 eV off, which is worse than the 0.42 eV of predicting none. AlGaN₂, BN, most compounds and interface energies are unchecked. That comparison came before the search was made to favour stoichiometric faces, and a rerun of most of its cases was still worse than predicting none. The calculated gaps of GaN and AlN are 3.15 and 5.61 eV, against a measured 3.43 (Liu et al., MRS Proceedings) and 6.02 (Physical Review B 82, 075208, 2010). So these values are this method's, and aren't known to be a real contact's.", "properties": {}}, "notes": ["on this polar face the barrier is rough, as the potential's slope in the semiconductor's middle is followed in a straight line to the face", "every interface is clean and at 0 K; the search lets the outer 3 to 4 Å of each crystal mix, which for a reactive metal can take up most or all of the contact, as that may be only 11 Å thick", "the search is short and can miss the lowest arrangement, and the barriers have no image lowering or band bending", "the k-mesh is shifted to leave out the zone's centre, so states at a band's very edge aren't sampled; a negative barrier means that the Fermi level lies in the band, and its size is rough", "VASP supplied the band edges' small steps from the k-mesh to the true extrema, and the spin–orbit shift", "in choosing the cells, any more or less N than a stoichiometric face has was priced at whichever end of the semiconductor's range of chemical potentials favours it least", "the search could add or remove outer atoms, so the element that meets the contact needn't be the one that usually ends this face"], "electron_barrier_eV": 2.43, "hole_barrier_eV": 3.17, "hse06_band_gap_eV": 5.61, "interface_energy_J_per_m2": 1.63, "interface_energy_with_no_reservoir_J_per_m2": 2.02, "values_are": "means over the cells", "cells_without_a_result": 0, "barrier_standard_error_eV": 0.26, "barrier_standard_error_is": "from these cells' scatter", "chemical_potentials_against_the_elements_eV": {"Al": -1.63, "N": -1.63, "Ti": -1.27, "Se": -1.27}, "cells": [{"contact_face": "(100)", "contact_strains_percent": [3.1, -0.4], "area_angstrom2": 66.8, "formula": "Al72N72Se30Ti28", "electron_barrier_eV": 2.18, "hole_barrier_eV": 3.43, "interface_energy_J_per_m2": 1.44, "rough_electron_barrier_at_the_opposite_face_eV": 1.28, "k_mesh": [4, 4, 1], "largest_force_eV_per_angstrom": 0.149, "relaxation_settled": true, "thickest_mixed_layer_angstrom": 0.0, "contact_atoms": 58, "contact_atoms_over_3.6_angstrom_from_the_semiconductors": 42, "structure_from_the_learned_potential": {"lattice_angstrom": [[6.212, 0.0, 0.0], [0.0, 10.759, 0.0], [-2.88, -3.536, 38.623]], "species": ["Se", "Se", "Se", "Ti", "Ti", "Ti", "Ti", "Ti", "Ti", "Se", "Se", "Se", "Se", "Se", "Se", "Al", "Al", "Al", "Al", "Al", "Al", "Al", "Al", "N", "N", "N", "N", "N", "N", "N", "N", "Al", "Al", "Al", "Al", "Al", "Al", "Al", "Al", "N", "N", "N", "N", "N", "N", "N", "N", "Al", "Al", "Al", "Al", "Al", "Al", "Al", "Al", "N", "N", "N", "N", "N", "N", "N", "N", "Al", "Al", "Al", "Al", "Al", "Al", "Al", "Al", "N", "N", "N", "N", "N", "N", "N", "N", "Al", "Al", "Al", "Al", "Al", "Al", "Al", "Al", "N", "N", "N", "N", "N", "N", "N", "N", "Al", "Al", "Al", "Al", "Al", "Al", "Al", "Al", "N", "N", "N", "N", "N", "N", "N", "N", "Al", "Al", "Al", "Al", "Al", "Al", "Al", "Al", "N", "N", "N", "N", "N", "N", "N", "N", "Al", "Al", "Al", "Al", "Al", "Al", "Al", "Al", "N", "N", "N", "N", "N", "N", "N", "N", "Al", "Al", "Al", "Al", "Al", "Al", "Al", "Al", "N", "N", "N", "N", "N", "N", "N", "N", "Ti", "Ti", "Ti", "Ti", "Se", "Se", "Se", "Se", "Se", "Se", "Ti", "Ti", "Ti", "Ti", "Ti", "Ti", "Se", "Se", "Se", "Se", "Se", "Se", "Ti", "Ti", "Ti", "Ti", "Ti", "Ti", "Se", "Se", "Se", "Se", "Se", "Se", "Ti", "Ti", "Ti", "Ti", "Ti", "Ti", "Se", "Se", "Se"], "cartesian_positions_angstrom": [[0.998, 5.379, -15.503], [0.945, 8.979, -15.494], [0.962, 1.757, -15.493], [3.304, 8.971, -14.164], [3.316, 1.771, -14.125], [5.873, 3.611, -14.128], [5.865, 7.127, -14.093], [3.31, 5.381, -14.034], [5.834, -0.004, -14.004], [1.929, 3.495, -12.658], [1.971, 7.293, -12.658], [2.145, 10.714, -12.626], [5.153, 1.912, -12.426], [5.06, 8.869, -12.427], [5.265, 5.332, -12.409], [3.13, 5.384, -10.258], [6.204, 10.756, -10.228], [1.59, 2.766, -10.272], [1.601, 8.003, -10.264], [3.015, 10.748, -10.261], [4.701, 2.622, -10.129], [6.149, 5.377, -10.121], [4.69, 8.139, -10.117], [1.509, 0.967, -9.704], [1.544, 6.217, -9.683], [3.172, 3.598, -9.686], [3.086, 8.97, -9.68], [0.095, 8.968, -9.655], [4.609, 0.807, -9.654], [0.018, 3.58, -9.656], [4.62, 6.341, -9.62], [1.541, 0.919, -7.742], [3.121, 3.59, -7.726], [1.556, 6.262, -7.722], [3.093, 8.972, -7.725], [0.036, 8.97, -7.711], [4.64, 0.861, -7.714], [0.012, 3.578, -7.709], [4.642, 6.295, -7.689], [4.666, 2.67, -7.202], [6.202, 5.38, -7.193], [4.668, 8.097, -7.192], [3.076, -0.001, -7.182], [1.569, 2.7, -7.181], [0.005, 0.004, -7.188], [1.566, 8.049, -7.174], [3.105, 5.374, -7.174], [-0.001, 5.379, -5.254], [1.558, 8.064, -5.248], [0.003, 0.002, -5.254], [1.559, 2.69, -5.252], [3.105, 5.377, -5.247], [4.662, 8.079, -5.254], [3.097, 10.759, -5.253], [4.661, 2.683, -5.258], [4.659, 6.281, -4.707], [6.216, 8.966, -4.702], [4.656, 0.892, -4.705], [6.211, 3.584, -4.706], [1.551, 6.271, -4.698], [3.106, 8.966, -4.699], [1.55, 0.9, -4.697], [3.112, 3.584, -4.7], [4.659, 6.276, -2.781], [6.212, 8.966, -2.781], [4.659, 0.897, -2.781], [6.212, 3.586, -2.781], [1.553, 6.276, -2.781], [3.106, 8.966, -2.781], [1.553, 0.897, -2.781], [3.106, 3.586, -2.781], [0.0, 5.38, -2.193], [1.553, 8.069, -2.193], [0.0, 0.0, -2.193], [1.553, 2.69, -2.193], [3.106, 5.38, -2.193], [4.659, 8.069, -2.193], [3.106, 10.759, -2.193], [4.659, 2.69, -2.193], [0.0, 5.38, -0.294], [1.553, 8.069, -0.294], [0.0, 0.0, -0.294], [1.553, 2.69, -0.294], [3.106, 5.38, -0.294], [4.659, 8.069, -0.294], [3.106, 10.759, -0.294], [4.659, 2.69, -0.294], [4.659, 6.276, 0.294], [6.212, 8.966, 0.294], [4.659, 0.897, 0.294], [6.212, 3.586, 0.294], [1.553, 6.276, 0.294], [3.106, 8.966, 0.294], [1.553, 0.897, 0.294], [3.106, 3.586, 0.294], [4.659, 6.276, 2.193], [6.212, 8.966, 2.193], [4.659, 0.897, 2.193], [6.212, 3.586, 2.193], [1.553, 6.276, 2.193], [3.106, 8.966, 2.193], [1.553, 0.897, 2.193], [3.106, 3.586, 2.193], [0.0, 5.38, 2.781], [1.553, 8.069, 2.781], [0.0, 0.0, 2.781], [1.553, 2.69, 2.781], [3.106, 5.38, 2.781], [4.659, 8.069, 2.781], [3.106, 10.759, 2.781], [4.659, 2.69, 2.781], [-0.003, 5.381, 4.667], [1.557, 8.067, 4.672], [-0.003, -0.001, 4.672], [1.553, 2.691, 4.67], [3.109, 5.384, 4.675], [4.657, 8.066, 4.67], [3.113, 10.757, 4.66], [4.664, 2.693, 4.667], [4.664, 6.279, 5.306], [6.21, 8.958, 5.269], [4.651, 0.903, 5.288], [6.213, 3.594, 5.298], [1.546, 6.272, 5.286], [3.108, 8.969, 5.299], [1.562, 0.887, 5.263], [3.109, 3.587, 5.264], [6.208, 8.953, 7.138], [3.117, 3.586, 7.13], [1.577, 0.866, 7.129], [1.534, 6.262, 7.165], [4.641, 0.918, 7.172], [6.209, 3.606, 7.188], [4.667, 6.286, 7.199], [3.114, 8.974, 7.189], [6.211, 10.757, 7.689], [1.567, 2.658, 7.714], [3.097, 5.371, 7.744], [1.55, 8.055, 7.768], [4.656, 2.723, 7.803], [4.666, 8.09, 7.825], [3.114, 10.754, 7.866], [6.208, 5.389, 7.886], [6.146, 0.014, 9.509], [1.594, 2.572, 9.536], [3.11, 5.366, 9.587], [1.531, 8.005, 9.615], [4.681, 8.119, 9.712], [4.652, 2.743, 9.694], [3.186, 0.014, 9.797], [6.169, 5.41, 9.822], [3.028, 3.587, 10.277], [0.062, 9.024, 10.264], [4.75, 0.986, 10.262], [1.487, 0.797, 10.326], [4.535, 6.336, 10.323], [0.134, 3.518, 10.323], [3.031, 8.896, 10.424], [1.621, 6.242, 10.397], [1.176, 9.855, 11.703], [1.779, 4.028, 11.771], [3.113, 7.12, 11.796], [0.113, 1.738, 11.749], [2.141, 1.886, 13.393], [5.364, 10.7, 13.215], [5.282, 3.656, 13.196], [5.41, 7.221, 13.172], [2.289, 8.922, 13.717], [2.216, 5.524, 13.718], [-0.188, 1.833, 14.872], [-0.119, 8.944, 14.92], [-0.176, 5.464, 14.9], [3.551, 0.104, 14.95], [3.514, 3.594, 14.981], [3.706, 7.187, 15.023], [1.196, 0.062, 16.336], [1.165, 3.618, 16.35], [1.182, 7.203, 16.407], [4.31, 9.036, 16.738], [4.275, 1.834, 16.725], [4.304, 5.388, 16.767], [0.521, 9.031, 18.104], [0.513, 1.831, 18.114], [0.511, 5.399, 18.115], [2.932, 0.049, 18.177], [2.918, 3.609, 18.181], [2.954, 7.219, 18.189], [5.354, 0.046, 19.536], [5.351, 3.623, 19.541], [5.366, 7.22, 19.536], [2.253, 9.017, 19.951], [2.252, 1.83, 19.961], [2.249, 5.417, 19.95], [6.048, 9.016, 21.307], [6.056, 1.832, 21.296], [6.043, 5.42, 21.308], [3.616, 0.032, 21.386], [3.611, 3.639, 21.381], [3.615, 7.214, 21.362], [1.146, 0.063, 22.777], [1.161, 3.603, 22.768], [1.201, 7.225, 22.749]]}, "structure_relaxed_in_r2scan": {"lattice_angstrom": [[6.212, 0.0, 0.0], [0.0, 10.759, 0.0], [-2.86, -3.539, 38.566]], "species": ["Se", "Se", "Se", "Ti", "Ti", "Ti", "Ti", "Ti", "Ti", "Se", "Se", "Se", "Se", "Se", "Se", "Al", "Al", "Al", "Al", "Al", "Al", "Al", "Al", "N", "N", "N", "N", "N", "N", "N", "N", "Al", "Al", "Al", "Al", "Al", "Al", "Al", "Al", "N", "N", "N", "N", "N", "N", "N", "N", "Al", "Al", "Al", "Al", "Al", "Al", "Al", "Al", "N", "N", "N", "N", "N", "N", "N", "N", "Al", "Al", "Al", "Al", "Al", "Al", "Al", "Al", "N", "N", "N", "N", "N", "N", "N", "N", "Al", "Al", "Al", "Al", "Al", "Al", "Al", "Al", "N", "N", "N", "N", "N", "N", "N", "N", "Al", "Al", "Al", "Al", "Al", "Al", "Al", "Al", "N", "N", "N", "N", "N", "N", "N", "N", "Al", "Al", "Al", "Al", "Al", "Al", "Al", "Al", "N", "N", "N", "N", "N", "N", "N", "N", "Al", "Al", "Al", "Al", "Al", "Al", "Al", "Al", "N", "N", "N", "N", "N", "N", "N", "N", "Al", "Al", "Al", "Al", "Al", "Al", "Al", "Al", "N", "N", "N", "N", "N", "N", "N", "N", "Ti", "Ti", "Ti", "Ti", "Se", "Se", "Se", "Se", "Se", "Se", "Ti", "Ti", "Ti", "Ti", "Ti", "Ti", "Se", "Se", "Se", "Se", "Se", "Se", "Ti", "Ti", "Ti", "Ti", "Ti", "Ti", "Se", "Se", "Se", "Se", "Se", "Se", "Ti", "Ti", "Ti", "Ti", "Ti", "Ti", "Se", "Se", "Se"], "cartesian_positions_angstrom": [[0.968, 5.386, -15.48], [0.922, 8.97, -15.476], [0.949, 1.766, -15.48], [3.305, 8.974, -14.161], [3.321, 1.758, -14.1], [5.84, 3.603, -14.127], [5.817, 7.133, -14.068], [3.303, 5.392, -14.036], [5.813, 0.0, -14.014], [1.913, 3.526, -12.636], [1.982, 7.28, -12.633], [2.106, 10.7, -12.612], [5.169, 1.9, -12.415], [5.032, 8.91, -12.415], [5.225, 5.3, -12.388], [3.133, 5.38, -10.354], [6.195, 10.757, -10.335], [1.583, 2.764, -10.304], [1.602, 8.004, -10.294], [3.018, 10.745, -10.299], [4.698, 2.629, -10.172], [6.15, 5.374, -10.165], [4.685, 8.134, -10.163], [1.504, 0.961, -9.701], [1.548, 6.213, -9.678], [3.167, 3.599, -9.678], [3.087, 8.969, -9.658], [0.089, 8.972, -9.661], [4.61, 0.814, -9.652], [0.015, 3.581, -9.637], [4.617, 6.337, -9.623], [1.535, 0.917, -7.783], [3.122, 3.594, -7.764], [1.557, 6.258, -7.762], [3.094, 8.972, -7.756], [0.035, 8.973, -7.756], [4.642, 0.86, -7.753], [0.01, 3.58, -7.74], [4.639, 6.296, -7.73], [4.664, 2.67, -7.184], [6.201, 5.382, -7.176], [4.668, 8.095, -7.176], [3.075, 0.001, -7.171], [1.569, 2.698, -7.171], [0.003, 0.002, -7.169], [1.563, 8.048, -7.165], [3.104, 5.375, -7.157], [-0.002, 5.38, -5.269], [1.556, 8.063, -5.265], [0.002, 0.002, -5.268], [1.559, 2.69, -5.269], [3.104, 5.377, -5.26], [4.662, 8.08, -5.27], [3.095, 10.76, -5.27], [4.66, 2.683, -5.274], [4.658, 6.282, -4.688], [6.217, 8.967, -4.684], [4.655, 0.893, -4.687], [6.212, 3.586, -4.689], [1.551, 6.272, -4.68], [3.106, 8.967, -4.684], [1.55, 0.901, -4.68], [3.111, 3.584, -4.682], [4.659, 6.276, -2.781], [6.212, 8.966, -2.781], [4.659, 0.897, -2.781], [6.212, 3.586, -2.781], [1.553, 6.276, -2.781], [3.106, 8.966, -2.781], [1.553, 0.897, -2.781], [3.106, 3.586, -2.781], [0.0, 5.38, -2.193], [1.553, 8.069, -2.193], [0.0, 0.0, -2.193], [1.553, 2.69, -2.193], [3.106, 5.38, -2.193], [4.659, 8.069, -2.193], [3.106, 10.759, -2.193], [4.659, 2.69, -2.193], [0.0, 5.38, -0.294], [1.553, 8.069, -0.294], [0.0, 0.0, -0.294], [1.553, 2.69, -0.294], [3.106, 5.38, -0.294], [4.659, 8.069, -0.294], [3.106, 10.759, -0.294], [4.659, 2.69, -0.294], [4.659, 6.276, 0.294], [6.212, 8.966, 0.294], [4.659, 0.897, 0.294], [6.212, 3.586, 0.294], [1.553, 6.276, 0.294], [3.106, 8.966, 0.294], [1.553, 0.897, 0.294], [3.106, 3.586, 0.294], [4.659, 6.276, 2.193], [6.212, 8.966, 2.193], [4.659, 0.897, 2.193], [6.212, 3.586, 2.193], [1.553, 6.276, 2.193], [3.106, 8.966, 2.193], [1.553, 0.897, 2.193], [3.106, 3.586, 2.193], [0.0, 5.38, 2.781], [1.553, 8.069, 2.781], [0.0, 0.0, 2.781], [1.553, 2.69, 2.781], [3.106, 5.38, 2.781], [4.659, 8.069, 2.781], [3.106, 10.759, 2.781], [4.659, 2.69, 2.781], [-0.006, 5.383, 4.684], [1.556, 8.067, 4.685], [-0.006, -0.001, 4.688], [1.55, 2.692, 4.685], [3.107, 5.385, 4.69], [4.657, 8.065, 4.686], [3.112, 10.756, 4.674], [4.661, 2.695, 4.681], [4.661, 6.281, 5.292], [6.212, 8.959, 5.256], [4.65, 0.906, 5.272], [6.21, 3.596, 5.279], [1.546, 6.274, 5.27], [3.108, 8.968, 5.281], [1.562, 0.888, 5.243], [3.107, 3.589, 5.248], [6.212, 8.95, 7.148], [3.112, 3.592, 7.137], [1.575, 0.865, 7.129], [1.534, 6.262, 7.174], [4.638, 0.924, 7.183], [6.205, 3.609, 7.193], [4.663, 6.286, 7.216], [3.115, 8.972, 7.193], [6.21, 10.757, 7.655], [1.561, 2.657, 7.675], [3.092, 5.372, 7.721], [1.556, 8.055, 7.742], [4.65, 2.726, 7.766], [4.667, 8.092, 7.789], [3.11, 10.755, 7.814], [6.208, 5.39, 7.839], [6.14, 0.003, 9.497], [1.585, 2.583, 9.518], [3.097, 5.367, 9.604], [1.546, 8.008, 9.626], [4.692, 8.108, 9.714], [4.631, 2.747, 9.696], [3.173, 0.006, 9.779], [6.175, 5.412, 9.819], [3.008, 3.585, 10.238], [0.066, 9.027, 10.212], [4.732, 0.976, 10.188], [1.483, 0.806, 10.258], [4.551, 6.321, 10.248], [0.113, 3.525, 10.242], [3.06, 8.917, 10.357], [1.611, 6.257, 10.344], [1.166, 9.852, 11.7], [1.724, 3.947, 11.786], [3.125, 7.171, 11.846], [0.159, 1.737, 11.714], [2.183, 1.868, 13.341], [5.381, 10.709, 13.16], [5.333, 3.648, 13.117], [5.364, 7.235, 13.14], [2.3, 8.93, 13.685], [2.233, 5.523, 13.644], [-0.18, 1.838, 14.817], [-0.136, 8.973, 14.879], [-0.19, 5.422, 14.832], [3.592, 0.085, 14.914], [3.572, 3.614, 14.922], [3.672, 7.201, 14.998], [1.203, 0.06, 16.29], [1.178, 3.62, 16.286], [1.177, 7.2, 16.352], [4.314, 9.034, 16.711], [4.287, 1.843, 16.675], [4.312, 5.393, 16.724], [0.539, 9.028, 18.057], [0.531, 1.834, 18.059], [0.525, 5.395, 18.064], [2.926, 0.062, 18.135], [2.916, 3.612, 18.131], [2.944, 7.21, 18.148], [5.37, 0.047, 19.489], [5.368, 3.62, 19.496], [5.379, 7.214, 19.494], [2.268, 9.015, 19.902], [2.26, 1.835, 19.912], [2.26, 5.414, 19.902], [6.036, 9.016, 21.251], [6.032, 1.831, 21.247], [6.03, 5.414, 21.258], [3.636, 0.041, 21.329], [3.626, 3.633, 21.326], [3.631, 7.21, 21.318], [1.135, 0.052, 22.727], [1.156, 3.606, 22.712], [1.191, 7.224, 22.694]]}}, {"contact_face": "(001)", "contact_strains_percent": [3.1, -3.8], "area_angstrom2": 66.8, "formula": "Al72N72Se30Ti27", "electron_barrier_eV": 2.69, "hole_barrier_eV": 2.92, "interface_energy_J_per_m2": 1.82, "rough_electron_barrier_at_the_opposite_face_eV": 1.5, "k_mesh": [4, 4, 1], "largest_force_eV_per_angstrom": 0.071, "relaxation_settled": true, "thickest_mixed_layer_angstrom": 0.0, "contact_atoms": 57, "contact_atoms_over_3.6_angstrom_from_the_semiconductors": 43, "structure_from_the_learned_potential": {"lattice_angstrom": [[6.212, 0.0, 0.0], [0.0, 10.759, 0.0], [-2.246, -4.897, 38.906]], "species": ["Se", "Se", "Se", "Ti", "Ti", "Ti", "Ti", "Ti", "Ti", "Se", "Se", "Se", "Se", "Se", "Se", "Al", "Al", "Al", "Al", "Al", "Al", "Al", "Al", "N", "N", "N", "N", "N", "N", "N", "N", "Al", "Al", "Al", "Al", "Al", "Al", "Al", "Al", "N", "N", "N", "N", "N", "N", "N", "N", "Al", "Al", "Al", "Al", "Al", "Al", "Al", "Al", "N", "N", "N", "N", "N", "N", "N", "N", "Al", "Al", "Al", "Al", "Al", "Al", "Al", "Al", "N", "N", "N", "N", "N", "N", "N", "N", "Al", "Al", "Al", "Al", "Al", "Al", "Al", "Al", "N", "N", "N", "N", "N", "N", "N", "N", "Al", "Al", "Al", "Al", "Al", "Al", "Al", "Al", "N", "N", "N", "N", "N", "N", "N", "N", "Al", "Al", "Al", "Al", "Al", "Al", "Al", "Al", "N", "N", "N", "N", "N", "N", "N", "N", "Al", "Al", "Al", "Al", "Al", "Al", "Al", "Al", "N", "N", "N", "N", "N", "N", "N", "N", "Al", "Al", "Al", "Al", "Al", "Al", "Al", "Al", "N", "N", "N", "N", "N", "N", "N", "N", "Ti", "Ti", "Ti", "Se", "Se", "Se", "Se", "Se", "Se", "Ti", "Ti", "Ti", "Ti", "Ti", "Ti", "Se", "Se", "Se", "Se", "Se", "Se", "Ti", "Ti", "Ti", "Ti", "Ti", "Ti", "Se", "Se", "Se", "Se", "Se", "Se", "Ti", "Ti", "Ti", "Ti", "Ti", "Ti", "Se", "Se", "Se"], "cartesian_positions_angstrom": [[2.481, 0.978, -15.297], [2.473, 4.519, -15.292], [2.426, 8.143, -15.286], [0.746, 9.988, -14.494], [0.764, 6.294, -14.456], [0.733, 2.745, -14.466], [3.99, 6.324, -14.182], [3.942, 9.953, -14.082], [4.019, 2.726, -14.002], [5.412, 8.114, -12.95], [5.568, 0.882, -12.916], [5.555, 4.621, -12.919], [2.198, 2.746, -12.369], [2.156, 9.871, -12.274], [2.375, 6.397, -12.286], [1.641, 8.062, -10.372], [0.005, 0.051, -10.335], [4.736, 8.069, -10.29], [6.188, 5.35, -10.255], [4.644, 2.694, -9.76], [3.04, 10.722, -10.178], [3.026, 5.422, -10.17], [1.594, 2.696, -10.115], [0.062, 8.998, -9.787], [4.653, 6.27, -9.751], [4.623, 0.862, -9.7], [6.234, 3.587, -9.65], [3.184, 8.911, -9.664], [1.517, 0.909, -9.62], [1.457, 6.297, -9.598], [3.103, 3.651, -9.567], [0.029, 8.966, -7.791], [4.663, 6.288, -7.75], [4.654, 0.828, -7.708], [3.126, 8.933, -7.74], [6.248, 3.614, -7.674], [1.521, 6.303, -7.703], [1.538, 0.883, -7.7], [3.079, 3.632, -7.642], [4.697, 8.069, -7.205], [3.095, 10.735, -7.188], [6.209, 10.738, -7.178], [1.555, 2.683, -7.154], [4.665, 2.672, -7.279], [3.102, 5.423, -7.169], [1.558, 8.087, -7.179], [6.192, 5.386, -7.157], [-0.008, 5.39, -5.238], [1.554, 8.078, -5.256], [0.001, -0.016, -5.251], [1.553, 2.681, -5.232], [3.108, 5.404, -5.243], [4.673, 8.071, -5.266], [3.103, 10.745, -5.254], [4.662, 2.681, -5.263], [4.658, 6.284, -4.69], [6.214, 8.964, -4.69], [4.657, 0.896, -4.717], [6.205, 3.582, -4.711], [1.548, 6.28, -4.697], [3.114, 8.96, -4.702], [1.552, 0.888, -4.701], [3.114, 3.589, -4.723], [4.659, 6.276, -2.781], [6.212, 8.966, -2.781], [4.659, 0.897, -2.781], [6.212, 3.586, -2.781], [1.553, 6.276, -2.781], [3.106, 8.966, -2.781], [1.553, 0.897, -2.781], [3.106, 3.586, -2.781], [0.0, 5.38, -2.193], [1.553, 8.069, -2.193], [0.0, 0.0, -2.193], [1.553, 2.69, -2.193], [3.106, 5.38, -2.193], [4.659, 8.069, -2.193], [3.106, 10.759, -2.193], [4.659, 2.69, -2.193], [0.0, 5.38, -0.294], [1.553, 8.069, -0.294], [0.0, 0.0, -0.294], [1.553, 2.69, -0.294], [3.106, 5.38, -0.294], [4.659, 8.069, -0.294], [3.106, 10.759, -0.294], [4.659, 2.69, -0.294], [4.659, 6.276, 0.294], [6.212, 8.966, 0.294], [4.659, 0.897, 0.294], [6.212, 3.586, 0.294], [1.553, 6.276, 0.294], [3.106, 8.966, 0.294], [1.553, 0.897, 0.294], [3.106, 3.586, 0.294], [4.659, 6.276, 2.193], [6.212, 8.966, 2.193], [4.659, 0.897, 2.193], [6.212, 3.586, 2.193], [1.553, 6.276, 2.193], [3.106, 8.966, 2.193], [1.553, 0.897, 2.193], [3.106, 3.586, 2.193], [0.0, 5.38, 2.781], [1.553, 8.069, 2.781], [0.0, 0.0, 2.781], [1.553, 2.69, 2.781], [3.106, 5.38, 2.781], [4.659, 8.069, 2.781], [3.106, 10.759, 2.781], [4.659, 2.69, 2.781], [-0.002, 5.384, 4.668], [1.551, 8.075, 4.686], [0.003, -0.002, 4.674], [1.554, 2.682, 4.664], [3.109, 5.382, 4.668], [4.665, 8.075, 4.666], [3.106, 10.757, 4.683], [4.659, 2.682, 4.671], [4.658, 6.288, 5.281], [6.201, 8.979, 5.306], [4.665, 0.888, 5.29], [6.216, 3.581, 5.26], [1.554, 6.272, 5.258], [3.119, 8.964, 5.28], [1.548, 0.898, 5.314], [3.1, 3.578, 5.272], [6.215, 3.593, 7.123], [1.554, 6.275, 7.132], [3.098, 3.585, 7.145], [3.133, 8.939, 7.16], [4.675, 0.871, 7.17], [4.66, 6.295, 7.168], [6.193, 8.984, 7.209], [1.539, 0.902, 7.21], [1.553, 8.079, 7.682], [4.666, 2.678, 7.714], [6.206, 5.372, 7.719], [3.107, 10.741, 7.764], [3.113, 5.367, 7.743], [1.539, 2.717, 7.838], [0.003, 0.019, 7.907], [4.671, 8.06, 7.898], [1.531, 8.019, 9.522], [4.704, 2.682, 9.535], [3.1, 10.611, 9.595], [0.07, 5.433, 9.576], [3.016, 5.417, 9.601], [1.486, 2.813, 9.724], [0.028, 10.745, 9.858], [4.7, 8.051, 9.888], [1.542, 6.304, 10.137], [3.027, 8.89, 10.308], [4.564, 0.934, 10.313], [3.201, 3.56, 10.33], [6.095, 3.672, 10.329], [4.656, 6.121, 10.328], [1.672, 0.995, 10.376], [0.127, 8.949, 10.404], [3.155, 1.59, 11.513], [4.683, 4.622, 11.556], [1.81, 8.656, 12.073], [3.222, 6.771, 13.043], [3.261, 10.434, 13.144], [3.261, 3.318, 13.298], [6.118, 8.618, 13.912], [6.09, 5.012, 13.914], [6.132, 1.448, 14.003], [1.541, 6.874, 14.838], [1.49, 10.357, 14.9], [1.424, 3.239, 15.042], [4.664, 6.823, 15.334], [4.703, 10.432, 15.409], [4.712, 3.21, 15.457], [2.98, 8.616, 16.18], [2.956, 1.425, 16.234], [2.963, 5.054, 16.202], [0.236, 10.412, 17.274], [0.22, 3.236, 17.339], [0.22, 6.824, 17.218], [4.738, 8.614, 17.95], [4.732, 1.426, 17.994], [4.733, 5.051, 17.976], [1.636, 8.597, 18.658], [1.645, 1.434, 18.713], [1.643, 5.068, 18.676], [3.366, 10.388, 19.378], [3.355, 3.251, 19.372], [3.382, 6.837, 19.371], [6.051, 8.614, 20.423], [6.037, 1.442, 20.46], [6.051, 5.044, 20.436], [1.561, 10.421, 21.147], [1.56, 3.228, 21.156], [1.565, 6.826, 21.119], [4.688, 10.359, 21.831], [4.679, 3.283, 21.814], [4.679, 6.831, 21.839], [2.962, 8.612, 22.55], [3.048, 1.444, 22.505], [2.974, 5.04, 22.536]]}, "structure_relaxed_in_r2scan": {"lattice_angstrom": [[6.212, 0.0, 0.0], [0.0, 10.759, 0.0], [-2.322, -4.938, 38.696]], "species": ["Se", "Se", "Se", "Ti", "Ti", "Ti", "Ti", "Ti", "Ti", "Se", "Se", "Se", "Se", "Se", "Se", "Al", "Al", "Al", "Al", "Al", "Al", "Al", "Al", "N", "N", "N", "N", "N", "N", "N", "N", "Al", "Al", "Al", "Al", "Al", "Al", "Al", "Al", "N", "N", "N", "N", "N", "N", "N", "N", "Al", "Al", "Al", "Al", "Al", "Al", "Al", "Al", "N", "N", "N", "N", "N", "N", "N", "N", "Al", "Al", "Al", "Al", "Al", "Al", "Al", "Al", "N", "N", "N", "N", "N", "N", "N", "N", "Al", "Al", "Al", "Al", "Al", "Al", "Al", "Al", "N", "N", "N", "N", "N", "N", "N", "N", "Al", "Al", "Al", "Al", "Al", "Al", "Al", "Al", "N", "N", "N", "N", "N", "N", "N", "N", "Al", "Al", "Al", "Al", "Al", "Al", "Al", "Al", "N", "N", "N", "N", "N", "N", "N", "N", "Al", "Al", "Al", "Al", "Al", "Al", "Al", "Al", "N", "N", "N", "N", "N", "N", "N", "N", "Al", "Al", "Al", "Al", "Al", "Al", "Al", "Al", "N", "N", "N", "N", "N", "N", "N", "N", "Ti", "Ti", "Ti", "Se", "Se", "Se", "Se", "Se", "Se", "Ti", "Ti", "Ti", "Ti", "Ti", "Ti", "Se", "Se", "Se", "Se", "Se", "Se", "Ti", "Ti", "Ti", "Ti", "Ti", "Ti", "Se", "Se", "Se", "Se", "Se", "Se", "Ti", "Ti", "Ti", "Ti", "Ti", "Ti", "Se", "Se", "Se"], "cartesian_positions_angstrom": [[2.606, 1.016, -15.195], [2.598, 4.518, -15.188], [2.603, 8.168, -15.232], [0.855, 9.989, -14.47], [0.89, 6.346, -14.433], [0.837, 2.757, -14.401], [4.198, 6.234, -14.106], [4.133, 10.062, -13.979], [4.183, 2.775, -13.641], [5.499, 8.124, -12.923], [5.71, 0.893, -12.791], [5.725, 4.668, -12.799], [2.204, 2.75, -12.296], [2.246, 9.865, -12.275], [2.484, 6.443, -12.277], [1.662, 8.065, -10.375], [0.002, 0.059, -10.308], [4.741, 8.064, -10.313], [6.193, 5.329, -10.255], [4.604, 2.703, -10.42], [3.05, 10.726, -10.193], [3.039, 5.413, -10.185], [1.58, 2.7, -10.063], [0.069, 8.994, -9.767], [4.662, 6.276, -9.722], [4.616, 0.903, -9.725], [6.178, 3.553, -9.673], [3.201, 8.916, -9.639], [1.526, 0.897, -9.597], [1.464, 6.29, -9.601], [3.141, 3.636, -9.592], [0.026, 8.973, -7.814], [4.665, 6.282, -7.777], [4.647, 0.905, -7.79], [3.138, 8.943, -7.752], [6.184, 3.578, -7.753], [1.521, 6.286, -7.727], [1.539, 0.886, -7.714], [3.128, 3.605, -7.714], [4.7, 8.064, -7.183], [3.11, 10.75, -7.183], [6.189, 10.752, -7.184], [1.55, 2.699, -7.178], [4.656, 2.674, -7.15], [3.104, 5.407, -7.168], [1.561, 8.084, -7.173], [6.189, 5.365, -7.16], [-0.009, 5.376, -5.261], [1.554, 8.077, -5.27], [-0.01, -0.005, -5.274], [1.55, 2.694, -5.267], [3.107, 5.391, -5.264], [4.674, 8.068, -5.275], [3.11, 10.756, -5.274], [4.659, 2.682, -5.258], [4.658, 6.28, -4.68], [6.216, 8.969, -4.682], [4.656, 0.893, -4.679], [6.21, 3.584, -4.679], [1.548, 6.28, -4.689], [3.115, 8.964, -4.691], [1.551, 0.895, -4.698], [3.106, 3.591, -4.688], [4.659, 6.276, -2.781], [6.212, 8.966, -2.781], [4.659, 0.897, -2.781], [6.212, 3.586, -2.781], [1.553, 6.276, -2.781], [3.106, 8.966, -2.781], [1.553, 0.897, -2.781], [3.106, 3.586, -2.781], [0.0, 5.38, -2.193], [1.553, 8.069, -2.193], [0.0, 0.0, -2.193], [1.553, 2.69, -2.193], [3.106, 5.38, -2.193], [4.659, 8.069, -2.193], [3.106, 10.759, -2.193], [4.659, 2.69, -2.193], [0.0, 5.38, -0.294], [1.553, 8.069, -0.294], [0.0, 0.0, -0.294], [1.553, 2.69, -0.294], [3.106, 5.38, -0.294], [4.659, 8.069, -0.294], [3.106, 10.759, -0.294], [4.659, 2.69, -0.294], [4.659, 6.276, 0.294], [6.212, 8.966, 0.294], [4.659, 0.897, 0.294], [6.212, 3.586, 0.294], [1.553, 6.276, 0.294], [3.106, 8.966, 0.294], [1.553, 0.897, 0.294], [3.106, 3.586, 0.294], [4.659, 6.276, 2.193], [6.212, 8.966, 2.193], [4.659, 0.897, 2.193], [6.212, 3.586, 2.193], [1.553, 6.276, 2.193], [3.106, 8.966, 2.193], [1.553, 0.897, 2.193], [3.106, 3.586, 2.193], [0.0, 5.38, 2.781], [1.553, 8.069, 2.781], [0.0, 0.0, 2.781], [1.553, 2.69, 2.781], [3.106, 5.38, 2.781], [4.659, 8.069, 2.781], [3.106, 10.759, 2.781], [4.659, 2.69, 2.781], [-0.001, 5.386, 4.683], [1.55, 8.075, 4.705], [0.002, -0.002, 4.685], [1.552, 2.681, 4.675], [3.107, 5.384, 4.683], [4.664, 8.076, 4.679], [3.105, 10.757, 4.696], [4.657, 2.681, 4.682], [4.657, 6.289, 5.261], [6.201, 8.981, 5.29], [4.665, 0.889, 5.277], [6.214, 3.581, 5.24], [1.554, 6.274, 5.252], [3.119, 8.966, 5.268], [1.548, 0.897, 5.298], [3.1, 3.579, 5.254], [6.213, 3.594, 7.123], [1.553, 6.276, 7.16], [3.096, 3.585, 7.148], [3.135, 8.938, 7.174], [4.676, 0.874, 7.18], [4.66, 6.295, 7.172], [6.193, 8.983, 7.218], [1.539, 0.904, 7.217], [1.552, 8.084, 7.657], [4.663, 2.681, 7.687], [6.201, 5.369, 7.683], [3.108, 10.746, 7.735], [3.117, 5.363, 7.712], [1.537, 2.718, 7.792], [0.003, 0.018, 7.873], [4.672, 8.057, 7.853], [1.541, 8.026, 9.53], [4.71, 2.716, 9.531], [3.094, 10.607, 9.592], [0.058, 5.42, 9.572], [3.033, 5.407, 9.606], [1.472, 2.809, 9.705], [0.032, 10.756, 9.864], [4.691, 8.045, 9.894], [1.542, 6.296, 10.062], [3.036, 8.891, 10.247], [4.569, 0.946, 10.272], [3.172, 3.554, 10.268], [6.108, 3.674, 10.28], [4.663, 6.129, 10.274], [1.672, 0.993, 10.315], [0.12, 8.954, 10.359], [3.187, 1.632, 11.448], [4.681, 4.678, 11.638], [1.812, 8.655, 12.131], [3.262, 6.763, 12.974], [3.293, 10.449, 13.074], [3.249, 3.313, 13.261], [6.087, 8.593, 13.879], [6.149, 5.014, 13.898], [6.168, 1.418, 14.025], [1.572, 6.927, 14.74], [1.518, 10.267, 14.788], [1.446, 3.222, 15.05], [4.69, 6.813, 15.33], [4.715, 10.412, 15.406], [4.717, 3.206, 15.405], [3.001, 8.605, 16.114], [2.961, 1.396, 16.184], [2.958, 5.057, 16.15], [0.283, 10.383, 17.213], [0.22, 3.224, 17.301], [0.272, 6.818, 17.164], [4.756, 8.6, 17.868], [4.754, 1.382, 17.907], [4.748, 5.063, 17.876], [1.655, 8.592, 18.621], [1.67, 1.431, 18.64], [1.664, 5.024, 18.617], [3.387, 10.371, 19.301], [3.408, 3.235, 19.274], [3.394, 6.822, 19.291], [6.057, 8.599, 20.352], [6.054, 1.408, 20.368], [6.061, 5.045, 20.348], [1.577, 10.396, 21.044], [1.573, 3.223, 20.982], [1.574, 6.814, 21.022], [4.682, 10.335, 21.788], [4.706, 3.274, 21.734], [4.675, 6.818, 21.784], [2.931, 8.592, 22.481], [3.046, 1.445, 22.347], [2.966, 5.01, 22.398]]}}], "notes_on_the_results": {"notes": ["the search could add or remove atoms at the chemical potentials given, as if from a reservoir, and the interface energy includes what that gained; had the two crystals been their only source, with pure elements left over, the same cells would give 2.02 J/m², or less if those elements reacted in turn"]}, "run_times": ["structure search with the learned potential PET-MAD, 2 runs (201 to 202 atoms): 1,577 to 1,624 s each on 16 vCPUs (AMD EPYC).", "r²SCAN relaxation in our DFT code, 2 runs (201 to 202 atoms): 345 to 2,010 s each on 16 vCPUs (AMD EPYC, Intel Xeon).", "r²SCAN single point in our DFT code (202 atoms): 1,520 s on 16 vCPUs (AMD EPYC).", "r²SCAN single point in our DFT code (201 atoms): 810 s on 16 vCPUs (Intel Xeon)."]}